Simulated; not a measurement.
{"formula": "CsCl", "space_group": "Pm-3m", "property": "the optical frequencies, with the atoms that move in each", "method": {"name": "lattice dynamics at Γ, starting from the crystal as relaxed in RPBE", "program": "our DFT code", "run_in": "RPBE", "as_run": ["Our DFT code calculated the vibrations at Γ by perturbation theory in RPBE, for the relaxed crystal."], "in_general": "The harmonic frequencies at the zone centre of the primitive cell are calculated in the ground state's own method and magnetic order, for a metal or an insulator. They leave out the longitudinal shift, anharmonicity and the rest of the zone, so they can't show that a crystal is stable. Against 15 or more crystals' measurements, r²SCAN's and HSE06's highest frequency was typically 2 or 3% off, more if soft. Our DFT code gives the force constants, or VASP the forces on displaced atoms, from which our own scripts take them. The scripts impose the crystal's symmetry and the acoustic sum rule, and find the modes."}, "notes": ["Our DFT code calculated the vibrations at Γ by perturbation theory in RPBE, for the relaxed crystal."], "values": {"lowest_optical_vibration_at_Γ_in_cm⁻¹": 48, "highest_vibration_at_Γ_without_the_longitudinal_shift_in_cm⁻¹": 48}, "structure": {"cell": {"a": 4.385}, "sites": [["Cs", "1a", 0, 0, 0], ["Cl", "1b", 0.5, 0.5, 0.5]], "relaxed_in": "RPBE", "starting_structure": "a measured one from the Crystallography Open Database"}, "notes_on_the_results": {"notes": ["Optical vibrations at Γ in cm⁻¹: 48 (×3). Its kinetic energy is 79% Cl and 21% Cs. In a polar crystal these are the transverse frequencies.", "Each element's frequency in cm⁻¹, if one of its atoms moved in every primitive cell, all in step, with the other atoms held, as a root mean square over sites and directions: Cs 22 and Cl 43. The root mean square of all the frequencies at Γ, with the three acoustic ones as zero, is 34 cm⁻¹."]}, "run_times": {"this_calculation": ["Our DFT code, RPBE DFPT Γ-point phonons with their ground state (2 atoms, 108 k-points): 2 s on 4 vCPUs (Intel Xeon)."]}}